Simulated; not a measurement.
{"formula": "CsMgH3", "space_group": "Pmmn", "property": "spin–orbit splittings at the band edges", "method": {"name": "r²SCAN with spin–orbit coupling", "program": "dft", "known_error": "In our tests on 11 semiconductors with no atom heavier than tellurium, r²SCAN's split-off energies were typically 5% under the measured ones (in Carrier and Wei, arXiv:cond-mat/0403409), while its gaps are usually too narrow, and its spin splittings have had only one test against measurement (Sakano et al., arXiv:1205.3005)."}, "notes": ["The bands, and so the gap, were made self-consistent with spin–orbit coupling, with no atom moved.", "The crystal has an inversion, which with time reversal keeps every level twofold, so no band's spins are split.", "Coordinates of k are in the reciprocal axes of the conventional cell.", "The remaining notes are on the crystal's structure and ground state.", "The gap in r²SCAN is typically 20 to 30% too narrow, by our tests."], "values": {"r²SCAN_gap_without_the_coupling_eV": 3.51, "r²SCAN_gap_with_the_coupling_eV": 3.51, "valence_top_at": "Γ", "conduction_bottom_at": "zone-boundary point k = (0, 0, 0.5)", "valence_spin_splitting_meV": 0, "valence_spin_splitting_coefficient_α_eV_Å": 0, "conduction_spin_splitting_meV": 0, "conduction_spin_splitting_coefficient_α_eV_Å": 0}, "structure": {"origin_choice": 2, "cell": {"a": 6.112, "b": 9.944, "c": 8.55}, "sites": [["Cs", "2a", 0.25, 0.25, 0.1802], ["Cs", "4e", 0.25, 0.0261, 0.662], ["Mg", "2b", 0.25, 0.75, 0.3629], ["Mg", "4e", 0.25, 0.6103, 0.0723], ["H", "2b", 0.25, 0.75, 0.9053], ["H", "4c", 0, 0, 0], ["H", "4e", 0.25, 0.5522, 0.2915], ["H", "4f", 0.5161, 0.25, 0.4971], ["H", "4f", 0.5497, 0.25, 0.8342]], "relaxed_in": "r²SCAN", "starting_structure": "a measured one, of the deuterated compound, from the Crystallography Open Database"}, "ground_state": {"method": "r²SCAN", "program": "dft", "energy_above_hull_meV_per_atom": 0, "magnetic_order": "none"}, "notes_on_the_results": {"notes": ["Without the coupling, neither edge is a threefold level that lies clear of the other bands, so no split-off energy is given."]}, "run_times": {"this_property": ["r²SCAN+SOC single point with band energies (30 atoms, 24 k-points, with a search for the band edges over many further k-points): 21 s on 16 vCPUs (AMD EPYC)."]}}